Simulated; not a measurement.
{"material": "amorphous SiO₂/largely crystalline HfO₂ with an oxide layer of 75% P and 25% Y", "family": "dipole layers between amorphous silica and largely crystalline hafnia", "design": {"dopant": "P", "codopant": "Y", "share": 25}, "added_cations_1e14_per_cm2": {"P": 5.44, "Y": 1.81}, "method": "Learned potentials made this structure. NEP89 quenched the two films, and PET-MAD relaxed them, and then, with every mass set to 25 u, melted the middle of the stack at 5000 K, held it at 3200 K for 4.5 ps, cooled it to 1400 K in 9 ps and then to 100 K, and relaxed it. r²SCAN at 500 eV (PAW, Γ point, dipole correction) then relaxed it for up to 12 steps, towards 0.12 eV/Å. Atoms tagged 0 stayed where the potentials put them, and those tagged 2 moved as one body. The undoped stacks' and crystalline oxides' values were calculated beforehand in the DFT code, with the same PAW files. A threshold shift is the vacuum step of a blank, which is the same stack with a layer of HfO₂, less this stack's. Each film's order is measured by the strongest Bragg peak of its outermost 12 cations, which is 1 in a perfect crystal. With only that many atoms, even a glass has a sizeable peak by chance. They are mostly atoms that are held during the melt, so either film can be less ordered nearer the layer. A cell counts only if a chain of bonds to oxygen joins the silica to the hafnia. By our own rule, a bond is within 1.25 times the sum of two covalent radii, or 3.1 Å for Ag, Cd, Hg, Tl, Pb, Bi and Po. This test wasn't applied to the blank's cells, or to those of the check against measurements. In trials with P alone, no chain of bonds joined the silica to the hafnia in 3 of 16 cells. The shift of such a cell is that of two separate faces with the oxide between them, and not of a bonded gate stack.", "check_against_measurements": "This method missed its check: for six elements, differences between mean shifts were 0.32 V off, where 0.25 was allowed and predicting no change gives 0.44. That supports a large change's direction, and not its size. The other quantities are unchecked. No measured shift was compared for P. Measured with Y alone, in other stacks: −0.14 V for 0.1 nm of its oxide, and −0.22 V for 0.7 nm (Zheng et al., IEEE Transactions on Electron Devices, 2022).", "limits": "There is no silicon channel, gate metal or fixed charge, and the layer was put at the interface by hand. The potentials have no explicit long-range electrostatics. PET-MAD's energies favour large dipoles more than r²SCAN's do, so it probably exaggerates differences between layers. The slab's free faces can set its gap. The melt's height is fixed by an assumed volume for each oxide, which the added thickness mostly repeats.", "zero_of_the_shifts": "The blank only adds HfO₂ to HfO₂, which should shift nothing, yet its vacuum step lies 0.26 ± 0.05 V from that of the stack with no layer, for an unknown cause. So the zero of these shifts is unsure by about that much, and those from the blank were mostly more negative than the measured ones.", "threshold_shift_of_all_cells_V": {"mean": -0.42, "standard_error": 0.111, "cells": 114, "mean_from_the_stack_with_no_layer": -0.139}, "r2SCAN": {"vacuum_step_hafnia_less_silica_eV": 0.367, "slab_gap_eV": 3.587, "highest_filled_state_shares": {"O": 0.96, "Si": 0.0, "Hf": 0.04, "Y": 0.0, "P": 0.0}, "lowest_empty_state_shares": {"O": 0.48, "Si": 0.02, "Hf": 0.37, "Y": 0.11, "P": 0.01}, "threshold_shift_V": -1.115, "largest_force_left_eV_per_angstrom": 0.103, "dopants": {"P": {"effective_coordination_number": 3.87, "oxygen_bond_angstrom": 1.536, "share_of_its_oxygens_on_Si": 0.3, "share_of_its_oxygens_on_Hf": 0.52}, "Y": {"effective_coordination_number": 4.55, "oxygen_bond_angstrom": 2.237, "share_of_its_oxygens_on_Si": 0.2, "share_of_its_oxygens_on_Hf": 0.7}}, "strongest_Bragg_peak_of_the_outermost": {"Hf": 1.0, "Si": 0.64}, "fewest_bonds_to_cut_to_part_the_films": 4, "Si_O_Si_bridges": 44, "oxygens_on_one_Si": 8, "O_O_bonds": 0}, "structure_from_the_learned_potentials": {"cell_angstrom": [10.5, 10.5, 30.0], "elements": "O Si Si O Si Si O O O O O O O O Si Si O Si O O Si O Si O O O O O O O O O Si Si Si Si O Si O O O O O O O O O Si Si Si O O Si O Si Si Si O O Si O Si O O O O O O O O Si O O O O Hf O Hf Hf O O Hf O O Hf O O O O O O O O O Hf O O O O Hf Hf O Hf Hf Hf O O Hf O Hf O O Hf Hf Hf O Hf O Hf Hf O Hf O O O O O O O O O O O O Hf O O Hf O O Hf Hf O O O Y P P Y O O O O P O O O O O P O O O O O P O O P O", "tags": "00111101010010011110101010000111100000111001111110000100010111100000100121211221211121122222111212121221122221222221121211111112212111122221121211111111111111111111111111", "positions_angstrom": [[3.792, 8.636, 7.664], [7.759, 6.128, 5.93], [9.766, 1.104, 9.421], [5.43, 9.53, 12.323], [0.02, 8.729, 8.94], [2.189, 9.522, 11.038], [2.529, 9.743, 5.734], [4.242, 5.198, 9.977], [0.84, 8.974, 7.538], [9.702, 7.346, 8.994], [9.82, 1.981, 8.066], [0.315, 0.647, 6.046], [0.976, 8.839, 10.257], [5.934, 2.507, 5.64], [5.158, 8.145, 8.405], [5.626, 0.577, 11.895], [8.298, 3.39, 11.818], [3.189, 1.14, 9.025], [6.908, 1.252, 12.615], [5.305, 6.587, 8.022], [2.715, 1.27, 12.858], [7.894, 6.068, 7.542], [5.059, 5.443, 11.397], [7.062, 10.428, 5.594], [6.636, 3.034, 9.684], [6.581, 5.103, 5.482], [7.075, 1.338, 7.792], [5.059, 8.904, 5.357], [7.426, 7.683, 5.522], [5.198, 8.429, 9.953], [3.128, 8.349, 11.595], [5.959, 0.64, 10.319], [7.585, 4.072, 10.516], [0.003, 4.905, 6.069], [1.467, 10.311, 6.819], [2.9, 5.617, 5.864], [6.392, 8.9, 7.662], [5.436, 4.038, 5.948], [4.586, 4.655, 12.821], [5.117, 6.911, 12.038], [0.627, 1.549, 10.269], [0.161, 3.307, 5.916], [8.515, 2.015, 5.743], [6.595, 5.158, 11.123], [1.879, 10.481, 12.312], [0.876, 4.139, 10.439], [2.808, 2.552, 9.795], [8.326, 1.804, 12.063], [6.1, 1.63, 9.044], [7.073, 1.446, 6.174], [10.377, 5.223, 7.668], [4.625, 1.343, 8.372], [3.629, 8.592, 6.028], [8.698, 4.855, 9.675], [6.535, 8.962, 6.023], [9.963, 1.967, 6.446], [4.356, 5.309, 8.287], [4.255, 1.331, 12.341], [9.2, 5.596, 5.348], [9.395, 0.176, 14.327], [3.128, 10.423, 10.066], [4.736, 8.343, 11.486], [9.61, 10.063, 9.022], [1.372, 5.433, 5.396], [4.016, 4.548, 5.276], [2.956, 5.472, 7.489], [5.168, 4.098, 7.563], [2.117, 0.875, 7.893], [9.425, 1.341, 13.206], [3.246, 7.139, 5.456], [9.157, 5.873, 8.521], [8.641, 1.262, 10.567], [4.31, 7.401, 24.724], [4.366, 8.102, 18.011], [0.812, 10.216, 24.679], [8.138, 9.664, 19.517], [9.751, 8.581, 18.904], [0.812, 3.596, 23.189], [4.312, 8.847, 23.202], [0.86, 9.133, 21.054], [6.064, 5.011, 22.707], [0.552, 4.528, 17.492], [7.689, 8.685, 21.086], [4.657, 2.554, 18.094], [4.311, 3.595, 23.191], [4.752, 10.35, 19.036], [2.541, 9.175, 19.214], [6.064, 10.261, 22.717], [0.811, 4.961, 24.664], [7.81, 10.215, 24.678], [7.814, 4.962, 24.664], [2.562, 5.01, 22.708], [8.155, 3.59, 20.994], [1.919, 2.604, 12.128], [4.752, 1.756, 19.817], [7.809, 2.157, 24.72], [9.791, 9.231, 13.681], [7.809, 7.402, 24.722], [2.832, 1.356, 20.172], [6.061, 6.257, 24.294], [8.797, 7.022, 17.925], [4.31, 2.155, 24.722], [0.812, 8.849, 23.204], [8.601, 2.232, 19.622], [3.77, 3.992, 17.097], [2.562, 2.481, 22.906], [9.562, 7.734, 22.912], [7.812, 8.848, 23.203], [9.56, 10.261, 22.722], [2.577, 4.6, 20.578], [6.061, 7.734, 22.911], [2.561, 10.262, 22.719], [9.561, 6.256, 24.294], [9.56, 1.014, 24.303], [2.561, 6.257, 24.294], [2.021, 4.52, 16.003], [9.69, 5.027, 20.584], [0.812, 2.158, 24.718], [1.268, 0.247, 19.955], [6.061, 1.01, 24.301], [0.521, 6.38, 21.244], [5.529, 7.035, 16.733], [0.885, 0.564, 17.904], [4.824, 5.463, 17.698], [0.797, 3.722, 21.012], [8.159, 6.074, 19.658], [9.628, 3.987, 14.414], [9.561, 2.482, 22.908], [4.316, 10.213, 24.676], [6.976, 1.08, 19.66], [4.313, 4.961, 24.664], [2.837, 6.418, 19.936], [7.074, 8.176, 18.588], [7.873, 10.492, 14.937], [1.18, 7.524, 19.874], [9.562, 5.01, 22.706], [6.06, 2.482, 22.908], [7.81, 3.596, 23.189], [2.562, 7.736, 22.912], [4.283, 3.55, 20.905], [8.572, 5.49, 14.838], [2.561, 1.012, 24.302], [9.735, 0.727, 20.118], [0.812, 7.402, 24.723], [2.419, 1.602, 14.367], [1.136, 3.338, 14.421], [10.363, 1.211, 16.987], [5.218, 4.892, 14.281], [6.398, 7.019, 20.61], [9.788, 5.797, 16.451], [0.159, 6.138, 18.726], [0.35, 2.615, 16.56], [2.26, 4.088, 18.554], [1.488, 2.836, 10.604], [10.369, 0.465, 15.586], [7.338, 6.266, 16.524], [9.397, 6.758, 13.465], [7.542, 8.179, 14.096], [8.967, 1.244, 17.589], [7.524, 9.047, 15.442], [4.608, 8.387, 20.541], [8.426, 8.398, 11.695], [4.634, 3.801, 15.171], [8.644, 8.603, 16.349], [6.12, 8.943, 15.945], [4.098, 8.998, 19.214], [4.86, 6.264, 14.92], [6.738, 4.799, 14.149], [8.82, 8.121, 13.066], [9.681, 3.732, 18.787]]}, "structure_after_r2SCAN": {"cell_angstrom": [10.5, 10.5, 30.0], "elements": "O Si Si O Si Si O O O O O O O O Si Si O Si O O Si O Si O O O O O O O O O Si Si Si Si O Si O O O O O O O O O Si Si Si O O Si O Si Si Si O O Si O Si O O O O O O O O Si O O O O Hf O Hf Hf O O Hf O O Hf O O O O O O O O O Hf O O O O Hf Hf O Hf Hf Hf O O Hf O Hf O O Hf Hf Hf O Hf O Hf Hf O Hf O O O O O O O O O O O O Hf O O Hf O O Hf Hf O O O Y P P Y O O O O P O O O O O P O O O O O P O O P O", "tags": "00111101010010011110101010000111100000111001111110000100010111100000100121211221211121122222111212121221122221222221121211111112212111122221121211111111111111111111111111", "positions_angstrom": [[3.792, 8.636, 7.664], [7.759, 6.128, 5.93], [9.724, 1.064, 9.392], [5.436, 9.499, 12.312], [0.011, 8.716, 8.926], [2.192, 9.459, 11.015], [2.529, 9.743, 5.734], [4.202, 5.183, 9.931], [0.84, 8.974, 7.538], [9.708, 7.336, 8.965], [9.82, 1.981, 8.066], [0.315, 0.647, 6.046], [0.956, 8.815, 10.24], [5.934, 2.507, 5.64], [5.158, 8.145, 8.405], [5.565, 0.558, 11.901], [8.359, 3.338, 11.76], [3.192, 1.11, 9.03], [6.827, 1.314, 12.567], [5.305, 6.587, 8.022], [2.649, 1.165, 12.895], [7.894, 6.068, 7.542], [4.995, 5.393, 11.357], [7.062, 10.428, 5.594], [6.645, 3.013, 9.663], [6.581, 5.103, 5.482], [7.075, 1.338, 7.792], [5.059, 8.904, 5.357], [7.426, 7.683, 5.522], [5.214, 8.431, 9.946], [3.144, 8.286, 11.54], [5.897, 0.632, 10.322], [7.583, 4.051, 10.506], [0.003, 4.905, 6.069], [1.467, 10.311, 6.819], [2.9, 5.617, 5.864], [6.392, 8.9, 7.662], [5.436, 4.038, 5.948], [4.32, 4.584, 12.634], [5.14, 6.858, 11.995], [0.59, 1.445, 10.25], [0.161, 3.307, 5.916], [8.515, 2.015, 5.743], [6.536, 5.057, 11.14], [1.851, 10.375, 12.3], [0.794, 4.026, 10.44], [2.772, 2.501, 9.813], [8.27, 1.748, 12.0], [6.097, 1.612, 9.049], [7.073, 1.446, 6.174], [10.377, 5.223, 7.668], [4.625, 1.343, 8.372], [3.629, 8.592, 6.028], [8.673, 4.874, 9.675], [6.535, 8.962, 6.023], [9.963, 1.967, 6.446], [4.356, 5.309, 8.287], [4.184, 1.263, 12.38], [9.2, 5.596, 5.348], [9.207, -0.174, 14.074], [3.124, 10.38, 10.049], [4.756, 8.298, 11.477], [9.574, 10.031, 8.97], [1.372, 5.433, 5.396], [4.016, 4.548, 5.276], [2.956, 5.472, 7.489], [5.168, 4.098, 7.563], [2.117, 0.875, 7.893], [9.361, 1.11, 13.07], [3.246, 7.139, 5.456], [9.157, 5.873, 8.521], [8.56, 1.205, 10.496], [3.737, 7.076, 24.372], [3.794, 7.922, 17.621], [0.239, 9.89, 24.327], [7.587, 9.362, 19.194], [9.2, 8.287, 18.635], [0.239, 3.27, 22.837], [3.739, 8.522, 22.85], [0.286, 8.777, 20.753], [5.491, 4.685, 22.355], [0.06, 4.24, 17.165], [7.096, 8.349, 20.717], [4.147, 2.346, 17.803], [3.738, 3.269, 22.839], [4.224, 10.095, 18.737], [2.024, 8.89, 18.992], [5.491, 9.935, 22.365], [0.238, 4.636, 24.312], [7.236, 9.89, 24.326], [7.241, 4.637, 24.312], [1.989, 4.684, 22.356], [7.618, 3.261, 20.631], [1.837, 2.474, 12.117], [4.235, 1.496, 19.505], [7.236, 1.832, 24.368], [9.612, 8.91, 13.37], [7.236, 7.077, 24.371], [2.332, 1.093, 19.858], [5.488, 5.932, 23.942], [8.363, 6.715, 17.667], [3.737, 1.83, 24.37], [0.239, 8.524, 22.852], [8.101, 1.926, 19.25], [3.324, 3.831, 16.837], [1.989, 2.155, 22.555], [8.989, 7.409, 22.56], [7.238, 8.523, 22.851], [8.987, 9.936, 22.37], [2.006, 4.3, 20.27], [5.488, 7.409, 22.559], [1.988, 9.936, 22.368], [8.988, 5.93, 23.942], [8.987, 0.688, 23.951], [1.988, 5.932, 23.942], [1.565, 4.273, 15.695], [9.161, 4.709, 20.26], [0.238, 1.832, 24.367], [0.765, -0.053, 19.782], [5.488, 0.684, 23.949], [0.078, 5.995, 20.96], [5.21, 6.887, 16.602], [0.471, 0.191, 17.724], [4.442, 5.272, 17.465], [0.222, 3.355, 20.637], [7.638, 5.802, 19.385], [9.196, 3.682, 14.475], [8.988, 2.157, 22.556], [3.742, 9.888, 24.324], [6.488, 0.764, 19.262], [3.74, 4.636, 24.312], [2.381, 6.109, 19.644], [6.504, 7.832, 18.167], [7.632, 10.141, 14.515], [0.709, 7.182, 19.608], [8.989, 4.684, 22.355], [5.487, 2.156, 22.556], [7.237, 3.271, 22.838], [1.989, 7.41, 22.56], [3.731, 3.275, 20.585], [8.234, 5.298, 14.635], [1.988, 0.687, 23.95], [9.212, 0.425, 19.801], [0.238, 7.076, 24.371], [2.25, 1.461, 14.377], [0.708, 3.0, 14.242], [10.012, 0.848, 16.76], [4.905, 4.742, 14.127], [5.812, 6.622, 20.331], [9.482, 5.717, 16.171], [-0.336, 5.798, 18.493], [0.044, 2.237, 16.353], [1.757, 3.878, 18.223], [1.436, 2.736, 10.605], [10.118, 0.06, 15.377], [6.978, 5.965, 16.253], [9.248, 6.399, 13.167], [7.391, 7.768, 13.816], [8.575, 0.891, 17.242], [7.228, 8.733, 15.095], [4.124, 8.079, 20.169], [8.261, 8.043, 11.408], [4.257, 3.641, 14.948], [8.271, 8.353, 16.106], [5.792, 8.664, 15.484], [3.572, 8.741, 18.889], [4.56, 6.109, 14.736], [6.412, 4.573, 13.964], [8.667, 7.757, 12.776], [9.103, 3.468, 18.375]]}, "notes_on_the_results": {"note": "This is one small cell. Its step scatters from cell to cell by 0.6 to 1.2 V, depending on the layer, so only the mean of many is a prediction. A state's shares are as the DFT code divides it among the atoms, and another division would give other shares. In 26 of the 114 cells in the mean, cutting 3 bonds or fewer would part the two films. The other 88 have a mean shift of −0.44 ± 0.13 V."}, "run_times": ["melt and quench of 2 cells with the learned potential PET-MAD, 64 runs (170 atoms): 2,610 to 5,539 s each on 4 vCPUs (AMD EPYC, Intel Xeon).", "r²SCAN relaxation, 128 runs (170 atoms): 126 to 662 s each on 16 vCPUs (AMD EPYC, Intel Xeon).", "HSE06 single point, 3 runs (170 atoms): 481 to 887 s each on 16 vCPUs (AMD EPYC, Intel Xeon)."]}